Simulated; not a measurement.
{"formula": "Ti2CoCu", "space_group": "P4/mmm", "property": "magnetic moments under pressure", "method": {"name": "r²SCAN, from cells of slightly less and more volume with the shape and atoms relaxed, at 0 K", "program": "dft", "known_error": "In our tests of r²SCAN on three strongly magnetic metals, the net moment's fall with pressure was within 12% of the measured one in two of them, but three times too small in YFe₂, and in 29 crystals whose d ln m/d ln V was 1 or more, another meta-GGA found no magnetic order in half, and typically differed by a factor of two in the rest."}, "notes": ["The remaining notes are on the crystal's structure and ground state.", "r²SCAN puts the magnetic metals Cr, Fe and Co too low in energy beside many of their compounds, so one that has been made can seem unstable, most of all where that element is among its competing phases.", "r²SCAN can give a metal moments that are too large, or that the real one lacks, and can choose the wrong order."], "values": {"log_moment_slope_with_log_volume": 1.28, "hydrostatic_bulk_modulus_GPa": 149}, "structure": {"cell": {"a": 3.028, "c": 6.061}, "sites": [["Ti", "2g", 0, 0, 0.2436], ["Co", "1c", 0.5, 0.5, 0], ["Cu", "1d", 0.5, 0.5, 0.5]], "relaxed_in": "r²SCAN", "starting_structure": "a calculated one from the Alexandria database"}, "ground_state": {"method": "r²SCAN", "program": "dft", "energy_above_hull_meV_per_atom": 51, "magnetic_order": "ferrimagnetic"}, "notes_on_the_results": {"notes": ["With 2% less and more volume (steps of 0.02 in ln V), and the shape and atoms relaxed, in the same magnetic order, the pressure changes by +3.11 and −2.86 GPa, which is a bulk modulus of 149 GPa. Each 1% of volume changes a by 0.34% and c by 0.32%.", "The integral of the spin density's size, which is 0.76 μB per atom, changes by −2.63% when squeezed and by +2.49% when stretched, so d ln m/d ln V is 1.28. The net moment changes by +0.004 and −0.003 μB per formula unit."]}, "run_times": {"this_property": ["r²SCAN relaxation in a fixed cell, 5 runs (4 atoms, 3,872 k-points, spin-polarised): from 9 s (1 step) to 26 s (2 steps) on 16 vCPUs, summing to 84 s."]}}